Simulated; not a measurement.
{"formula": "Pb2CuUS5", "space_group": "Cmc2_1", "property": "electric field gradients and quadrupole couplings", "method": {"name": "r²SCAN", "program": "dft", "known_error": "In our tests on 74 crystals, none a known magnet or with a U, 83 quadrupole couplings lay typically 10% from the measured ones, but small ones can be far off, and in four salts with nearly degenerate d orbitals Fe's Mössbauer splittings were mostly 1.6 to 3 times too large."}, "notes": ["The gradients are for atoms at rest. Vzz is the tensor's principal value of largest size. A coupling is the size of eQVzz/h, for the isotope's tabulated quadrupole moment Q (Stone, IAEA, INDC(NDS)-0833, 2021). A site's number counts its element's sites in the structure's order.", "Spin–orbit coupling is left out, which can move the gradients at and beside Pb and U. In our tests it moved some heavy elements' by next to nothing, and Bi's in Bi₂Se₃ by over half.", "We haven't compared a gradient at Pb1 and Pb2 with measurement, so the known error doesn't cover it.", "The gradients are those of the magnetic state, whose order, uneven filling of the orbitals or slight distortion can give a site a gradient or an asymmetry that the structure's symmetry forbids. Where it makes a site's atoms differ, the largest is given. An NQR line leaves out the hyperfine field of that order, which would split it.", "The remaining notes are on the crystal's structure and ground state.", "A partly filled 5f shell has several states in r²SCAN, and a calculation can end in one that is up to 0.1 eV per atom above the lowest, with another gap and another ranking of the magnetic orders.", "The ground state's moments on uranium are the spins alone, without the orbital moments that spin–orbit coupling brings. The real moments on uranium, and their order, may be quite different, or they may vanish.", "r²SCAN puts the filled 5f levels of uranium too high and the empty ones too low, so the real gap may be much wider than r²SCAN's.", "With spin–orbit coupling a gap in r²SCAN is usually too narrow, so it needn't be nearer the real one than the gap without.", "r²SCAN can choose the wrong magnetic order, or give one to a crystal that really has none."], "caution": "Some of these results are doubtful; see the notes after them.", "structure": {"cell": {"a": 3.981, "b": 17.072, "c": 12.667}, "sites": [["Pb", "4a", 0, 0.0794, 0], ["Pb", "4a", 0, 0.1221, 0.3338], ["Cu", "4a", 0, 0.4325, 0.2356], ["U", "4a", 0, 0.2018, 0.6417], ["S", "4a", 0, 0.0502, 0.6413], ["S", "4a", 0, 0.2872, 0.0042], ["S", "4a", 0, 0.3022, 0.2803], ["S", "4a", 0, 0.3551, 0.6643], ["S", "4a", 0, 0.4961, 0.8879]], "relaxed_in": "r²SCAN", "starting_structure": "a calculated one from the Alexandria database"}, "values": {"sites": {"Pb1": {"Vzz_1e21_V_per_m2": 12.9, "asymmetry": 0.31}, "Pb2": {"Vzz_1e21_V_per_m2": 17.5, "asymmetry": 0.28}, "Cu": {"Vzz_1e21_V_per_m2": 4.38, "asymmetry": 0.88, "Vzz_axis": "towards a neighbouring S", "isotope": "63Cu", "quadrupole_coupling_size_MHz": 23.3, "highest_NQR_line_MHz": 13.0}, "U": {"Vzz_1e21_V_per_m2": null}, "S1": {"Vzz_1e21_V_per_m2": -3.68, "asymmetry": 0.1, "isotope": "33S", "quadrupole_coupling_size_MHz": 6.17, "highest_NQR_line_MHz": 3.09}, "S2": {"Vzz_1e21_V_per_m2": -1.07, "asymmetry": 1.0, "isotope": "33S", "quadrupole_coupling_size_MHz": 1.79, "highest_NQR_line_MHz": 1.03}, "S3": {"Vzz_1e21_V_per_m2": 3.96, "asymmetry": 0.05, "isotope": "33S", "quadrupole_coupling_size_MHz": 6.65, "highest_NQR_line_MHz": 3.32}, "S4": {"Vzz_1e21_V_per_m2": -3.27, "asymmetry": 0.38, "isotope": "33S", "quadrupole_coupling_size_MHz": 5.48, "highest_NQR_line_MHz": 2.81}, "S5": {"Vzz_1e21_V_per_m2": -3.19, "asymmetry": 0.13, "isotope": "33S", "quadrupole_coupling_size_MHz": 5.36, "highest_NQR_line_MHz": 2.69}}}, "ground_state": {"method": "r²SCAN", "program": "dft", "energy_above_hull_meV_per_atom": 0, "magnetic_order": "antiferromagnetic"}, "notes_on_the_results": {"notes": ["In 10²¹ V/m², Vzz comes out as +23.2 (asymmetry 0.07) at U. That isn't given as a value, since the f shell may be partly filled, and this calculation can't be relied on for which of its orbitals are filled.", "By Löwdin's projections, Cu's d orbitals hold 9.71 electrons, and dxy + dx²−y² − (dxz + dyz)/2 − dz² is +0.04, with z along the axis of Vzz. These counts move charge from anions to cations, so they compare only between sites with like neighbours, and to about 0.03 electron. A positive imbalance makes Vzz more positive, but uneven p orbitals, which aren't counted, often outweigh it.", "Where the asymmetry is near 1, Vzz's sign and axis say little.", "The remaining notes are on the crystal's structure and ground state.", "The ground state's band edges weren't searched for again with spin–orbit coupling, so its gap with that may be too wide."]}, "run_times": {"this_property": ["r²SCAN single point with electric field gradients (36 atoms, 72 k-points, spin-polarised): 11 min on 16 vCPUs (Intel Xeon).", "r²SCAN single point (36 atoms, 72 k-points, spin-polarised): 20 min on 16 vCPUs (Intel Xeon).", "Together these used 8.4 vCPU-hours."]}}